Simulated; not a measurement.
{"formula": "Mg2InMoO6", "space_group": "P1", "property": "dielectric response", "method": {"name": "r²SCAN+U (U = 2.7 eV on Mo) finite displacements for the vibrations and the Born charges, by forces and Berry phases, and HSE06 perturbation theory for the electronic permittivity, at 0 K, in its magnetic order", "program": "dft", "known_error": "In our tests of this method on magnetic insulators in which HSE06 gave a value, most of them with a U, the electronic permittivity was typically 5% from the measured one (12 crystals, whose mean errors reached 10%), and the static one typically 7% (15, many measured at room temperature, whose mean errors reached 21%), but no tested crystal had a moment on a 4d or 5d metal."}, "notes": ["Perturbation theory here doesn't take r²SCAN with spin, so the electronic permittivity is HSE06's, on the same structure.", "The indices and the reflectance, at normal incidence, hold well below the gap and above the vibrations, and the polarisability is by Clausius and Mossotti's relation. A single permittivity is a mean over directions, and the single index and the reflectance follow from the mean electronic permittivity. The principal indices are listed lowest first, and the birefringence is their spread.", "Tensors have x along a and y in the plane of a and b, and a Born tensor is that of the atom at its site's listed position, with a row for each direction of the field. An element's sites are numbered in the structure's order.", "The listed frequencies are harmonic, at Γ and transverse, with each degenerate set given once. Stability away from Γ wasn't calculated.", "The static permittivity is for a cell that keeps its shape, so it leaves out any part from a piezoelectric strain.", "The remaining notes are on the crystal's structure and ground state.", "The gap in r²SCAN+U may be too narrow, but a U on Mo or W can also open a gap in a crystal that is really a metal.", "r²SCAN+U can choose the wrong magnetic order, or give one to a crystal that really has none.", "A U can give moments to a compound with one d electron that really has none, as it does the metal SrVO₃, and VO₂, whose ions really pair."], "caution": "Some of these results are doubtful; see the notes after them.", "values": {"static_permittivity": 16.8, "electronic_permittivity": 4.38, "ionic_permittivity": 12.4, "refractive_index": 2.09, "principal_refractive_indices": [2.071, 2.1, 2.108], "birefringence": 0.037, "reflectance_below_the_gap": 0.125, "electronic_polarisability_Å3_per_formula_unit": 14.1, "static_permittivity_tensor": [[16.0, -0.2, 2.1], [-0.2, 14.7, 0.2], [2.1, 0.2, 19.7]], "electronic_permittivity_tensor": [[4.44, 0, -0.03], [0, 4.41, -0.01], [-0.03, -0.01, 4.29]], "born_charges_e": [{"site": "Mg1", "mean": 2.04, "tensor": [[2.34, -0.17, -0.02], [0.15, 2.3, 0.03], [0.07, -0.02, 1.47]]}, {"site": "Mg2", "mean": 2.18, "tensor": [[2.04, 0.36, 0.1], [-0.39, 1.99, -0.01], [0.03, 0.04, 2.5]]}, {"site": "In", "mean": 3.79, "tensor": [[3.77, -0.74, 0.03], [0.67, 3.65, 0.04], [0.01, 0, 3.95]]}, {"site": "Mo", "mean": 5.91, "tensor": [[6.44, 0.66, 0.39], [-0.85, 5.68, -0.11], [0.44, -0.19, 5.61]]}, {"site": "O1", "mean": -2.43, "tensor": [[-2.97, -0.02, -1.04], [0.18, -1.82, 0.36], [-0.96, 0.33, -2.51]]}, {"site": "O2", "mean": -2.32, "tensor": [[-2.29, -0.73, 0.51], [-0.76, -2.45, 0.74], [0.6, 1.01, -2.21]]}, {"site": "O3", "mean": -2.22, "tensor": [[-2.08, -0.55, 0.75], [-0.45, -2.27, 0.68], [0.64, 0.59, -2.31]]}, {"site": "O4", "mean": -2.39, "tensor": [[-3.43, 0.25, -1.21], [0.41, -1.62, 0.16], [-1.38, 0.13, -2.12]]}, {"site": "O5", "mean": -2.2, "tensor": [[-1.91, 0.46, 0.18], [0.45, -2.47, -0.87], [0.07, -0.8, -2.21]]}, {"site": "O6", "mean": -2.35, "tensor": [[-1.89, 0.48, 0.31], [0.59, -3.0, -1.01], [0.48, -1.09, -2.17]]}], "infrared_active_frequencies_cm-1": [161, 193, 205, 223, 229, 241, 280, 288, 293, 308, 314, 351, 360, 370, 381, 404, 414, 436, 452, 474, 523, 540, 555, 586, 605, 624, 753], "permittivity_that_each_adds": [1.65, 0.85, 0.7, 0.61, 1.43, 0.86, 0.21, 0.05, 0.05, 0.23, 1.16, 0.19, 0.21, 0.34, 0.16, 0.28, 0.13, 0.31, 0.83, 0.86, 0.54, 0.1, 0.12, 0.13, 0.07, 0.33, 0.04], "other_optical_frequencies_cm-1": [], "highest_polar_longitudinal_frequency_cm-1": 818}, "structure": {"cell": {"a": 5.193, "b": 5.217, "c": 5.573, "alpha": 62.16, "beta": 62.44, "gamma": 61.05}, "sites": [["Mg", "1a", 0, 0, 0], ["Mg", "1a", 0.4959, 0.5137, 0.4991], ["In", "1a", 0.7908, 0.7902, 0.6421], ["Mo", "1a", 0.2921, 0.3075, 0.1163], ["O", "1a", 0.1065, 0.3854, 0.8291], ["O", "1a", 0.1885, 0.9239, 0.3112], ["O", "1a", 0.3777, 0.7005, 0.8191], ["O", "1a", 0.5509, 0.2212, 0.3038], ["O", "1a", 0.6816, 0.1151, 0.8225], ["O", "1a", 0.905, 0.5872, 0.3026]], "relaxed_in": "r²SCAN+U (U = 2.7 eV on Mo)", "starting_structure": "a calculated one from the Alexandria database"}, "ground_state": {"method": "r²SCAN+U", "program": "dft", "energy_above_hull_meV_per_atom": 52, "magnetic_order": "ferromagnetic"}, "notes_on_the_results": {"notes": ["Of the 12.4 that the ions add to the mean permittivity, 1.65 comes from the vibration at 161 cm⁻¹ (kinetic energy 57% In, 25% O and 10% Mo), 1.43 from that at 229 cm⁻¹ (40% Mg, 29% O and 26% Mo) and 1.16 from that at 314 cm⁻¹ (50% O and 48% Mg). The polar vibrations' mean frequency, weighted by what each adds and taken over inverse squares, is 250 cm⁻¹.", "The lowest optical vibration's kinetic energy is 57% In, 25% O and 10% Mo, and the highest one's 98% O.", "Where the gap without exact exchange is narrow or closed, as it is here, HSE06's electronic permittivity can be far off.", "For comparison, the crystal was relaxed again and calculated wholly in PBEsol, with a U of 4.38 eV on Mo. Its volume there is the same. Its gap on the k-mesh is then 1.28 eV. That gives a mean electronic permittivity of 5.07 and a static one of 18.0, with the lowest vibration at 154 cm⁻¹. That relaxation, and any run in PBEsol with phonons or Berry phases, count in this record's times, but not in its values."]}, "run_times": {"this_property": ["r²SCAN+U finite-difference Γ-point phonons with their ground state (10 atoms, 6×6×6 k-mesh, spin-polarised): 13 min on 16 vCPUs (Intel Xeon).", "r²SCAN+U single point with Berry-phase polarisation, 61 runs (10 atoms, 7×7×7 k-mesh, spin-polarised): 14 to 52 s each on 16 vCPUs, summing to 37 min.", "HSE06 single point (10 atoms, 80 k-points, spin-polarised): 2.7 min on 16 vCPUs (Intel Xeon).", "HSE06 DFPT permittivity and Born charges with their ground state (10 atoms, 80 k-points, further k-points of its own for the field's response, spin-polarised): 17 min on 16 vCPUs (Intel Xeon).", "PBEsol+U single point, 4 runs (10 atoms, spin-polarised): from 8 s (48 k-points, light settings) to 25 s (100 k-points) on 4 vCPUs (Intel Xeon), summing to 72 s.", "PBEsol+U search for the lowest filling of the orbitals, 2 runs (10 atoms, 3×3×3 k-mesh, spin-polarised, light settings): 9 to 30 s each on 4 vCPUs (Intel Xeon).", "PBEsol+U relaxation, 2 runs (10 atoms, spin-polarised): 16 s (7×7×7 k-mesh, 2 steps) and 21 s (100 k-points, 8 steps) on 16 vCPUs (AMD EPYC).", "PBEsol+U single point with band energies, 3 runs (10 atoms, 7×7×7 k-mesh, spin-polarised): from 15 s (bands at 15 k-points) to 25 s (bands at 263 k-points) on 16 vCPUs (AMD EPYC), summing to 56 s.", "PBEsol+U DFPT Γ-point phonons, permittivity and Born charges with their ground state (10 atoms, 6×6×6 k-mesh, further k-points of its own for the field's response, spin-polarised): 1.9 min on 16 vCPUs (Intel Xeon).", "Together these used 20 vCPU-hours."]}}